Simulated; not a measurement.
{"formula": "Bi2Te2S", "space_group": "P2_1/m", "property": "Seebeck coefficient against doping and temperature", "of": {"carriers": "holes"}, "method": {"name": "Boltzmann equation at a constant relaxation time, on r²SCAN's bands with spin–orbit coupling and without rVV10", "program": "The DFT code and BoltzTraP2 26.3.1", "known_error": "In our tests on six undoped semimetals at 300 K, it had the wrong sign in four, and missed the measured coefficients by 9 to 177 μV/K. In later tests with the DFT code on ScAs and WSi₂, whose bands overlap by over 1 eV, it had the right signs, and missed their small coefficients by up to 7 μV/K. In our tests on 18 doped crystals with gaps under 1 eV in r²SCAN, it missed 76 measured coefficients by 24 μV/K in the median, and nine in ten by under 100. Our checks add no k-points between the lines that a note describes, so a value can occasionally be off by several times what they show, above all where many bands cross near an edge, as in a supercell."}, "notes": ["The undoped values hang on the gap, and the coefficient above all on the assumption that electrons and holes have the same relaxation time.", "Each mass is that of one parabolic band with as many holes and the same conductivity or Seebeck coefficient. Those are of the holes alone, and count the undoped crystal's own among them.", "The values without an axis are for grains of all orientations side by side. In so low a symmetry the axes are the conductivity's principal ones, which are found anew at each doping and temperature.", "While one sign of carrier conducts, the coefficient depends on how the relaxation time changes with energy, and not on its length. The second set of values has scattering in proportion to the density of states, which in doped crystals missed measurements by more, nearly always falling short, and sometimes had the wrong sign.", "Doping only moves the Fermi level in the static crystal's bands, which is crude at 10²¹ per cm³. Phonon drag and polarons are left out, and whether the crystal can be so doped or so heated isn't calculated.", "The remaining notes are on the crystal's structure and ground state.", "The ground state's two gaps alone don't show whether spin–orbit coupling has inverted the bands.", "Without spin–orbit coupling, the gap in r²SCAN+rVV10 of a compound of Pb, Bi or Po can be far wider than the real one, as it is in PbTe and Bi₂Te₃.", "With spin–orbit coupling a gap in r²SCAN+rVV10 is usually too narrow, unless the bands are inverted, so it needn't be nearer the real one than the gap without."], "caution": "Some of these results are doubtful; see the notes after them.", "values": {"net_doping_per_cm3": [1e+18, 1e+19, 1e+20, 1e+21], "seebeck_coefficient_microvolt_per_K": {"300 K": [-160, 54, 236, 62], "600 K": [-161, -146, 59, 108], "900 K": [-150, -146, -93, 121]}, "seebeck_coefficient_with_scattering_by_density_of_states_microvolt_per_K": {"300 K": [-208, -248, 79, 62], "600 K": [-127, -134, -158, 65], "900 K": [-118, -119, -132, -10]}, "seebeck_coefficient_by_axis_microvolt_per_K": {"best conducting": {"300 K": [-240, -153, 251, 57], "600 K": [-227, -224, -96, 104], "900 K": [-207, -207, -191, 134]}, "second": {"300 K": [7, 254, 211, 82], "600 K": [42, 70, 218, 125], "900 K": [57, 65, 132, 102]}, "third": {"300 K": [36, 257, 240, 41], "600 K": [15, 41, 186, 91], "900 K": [46, 52, 113, 132]}}, "conductivity_over_relaxation_time_1e18_per_ohm_m_s": {"300 K": [0.67, 0.5, 2.3, 21], "600 K": [4.8, 4.4, 3.7, 19], "900 K": [12, 12, 9.5, 18]}, "conductivity_over_relaxation_time_by_axis_1e18_per_ohm_m_s": {"best conducting": {"300 K": [1.4, 0.74, 3.0, 29], "600 K": [11, 9.6, 5.4, 25], "900 K": [28, 27, 20, 22]}, "second": {"300 K": [0.37, 0.43, 2.2, 20], "600 K": [2.2, 2.2, 3.6, 19], "900 K": [5.0, 5.0, 5.6, 20]}, "third": {"300 K": [0.24, 0.33, 1.7, 14], "600 K": [1.4, 1.4, 2.1, 12], "900 K": [2.9, 2.9, 3.2, 11]}}, "undoped_seebeck_coefficient_microvolt_per_K": {"300 K": -174, "600 K": -162, "900 K": -150}, "undoped_seebeck_coefficient_with_scattering_by_density_of_states_microvolt_per_K": {"300 K": -200, "600 K": -126, "900 K": -118}, "undoped_seebeck_coefficient_by_axis_microvolt_per_K": {"best conducting": {"300 K": -239, "600 K": -227, "900 K": -207}, "second": {"300 K": -26, "600 K": 39, "900 K": 56}, "third": {"300 K": 1, "600 K": 12, "900 K": 45}}, "undoped_conductivity_over_relaxation_time_1e18_per_ohm_m_s": {"300 K": 0.72, "600 K": 4.8, "900 K": 12}, "undoped_conductivity_over_relaxation_time_by_axis_1e18_per_ohm_m_s": {"best conducting": {"300 K": 1.5, "600 K": 11, "900 K": 28}, "second": {"300 K": 0.38, "600 K": 2.2, "900 K": 5.0}, "third": {"300 K": 0.25, "600 K": 1.4, "900 K": 2.9}}, "undoped_carriers_of_each_sign_per_cm3": {"300 K": 3.9e+18, "600 K": 3.3e+19, "900 K": 9.8e+19}, "fermi_level_below_the_valence_band_top_eV": {"300 K": [-0.08, -0.06, 0.01, 0.12], "600 K": [-0.12, -0.11, -0.05, 0.11], "900 K": [-0.14, -0.13, -0.1, 0.08]}, "conductivity_mass_in_electron_masses": {"300 K": [1.2, 1.2, 1.2, 1.4], "600 K": [1.3, 1.3, 1.3, 1.5], "900 K": [1.5, 1.5, 1.5, 1.7]}, "seebeck_mass_in_electron_masses": {"300 K": [3.0, 3.0, 3.0, 2.1], "600 K": [2.5, 2.5, 2.4, 2.0], "900 K": [2.2, 2.2, 2.2, 2.0]}, "highest_power_factor_over_relaxation_time_1e10_W_per_m_K2_s": {"300 K": 17, "600 K": 24, "900 K": 26}, "doping_at_that_power_factor_per_cm3": {"300 K": 3e+20, "600 K": 6e+20, "900 K": 1e+21}, "seebeck_coefficient_at_that_power_factor_microvolt_per_K": {"300 K": 154, "600 K": 139, "900 K": 121}, "gap_of_these_bands_eV": 0.09}, "structure": {"cell": {"a": 6.237, "b": 4.355, "c": 12.187, "beta": 101.94}, "sites": [["Bi", "2e", 0.0998, 0.25, 0.1448], ["Bi", "2e", 0.2817, 0.25, 0.5925], ["Te", "2e", 0.6317, 0.25, 0.2312], ["Te", "2e", 0.8039, 0.25, 0.6124], ["S", "2e", 0.7722, 0.25, 0.9571]], "relaxed_in": "r²SCAN+rVV10", "starting_structure": "a calculated one from the Alexandria database"}, "ground_state": {"method": "r²SCAN+rVV10", "program": "dft", "energy_above_hull_meV_per_atom": 95, "magnetic_order": "none"}, "notes_on_the_results": {"notes": ["The undoped crystal's own electrons and holes change the coefficient by 10 μV/K or more up to 10¹⁹ per cm³ at 300 K, up to 10²⁰ at 600 K and up to 10²¹ at 900 K, and the second set's often at heavier doping and lower temperature too. Those values, of which some even have their sign reversed, hang on the gap, and on giving electrons and holes the same relaxation time. r²SCAN usually makes a gap too narrow. HSE06 gives these bands a gap of 0.18 eV.", "The bands have a gap of 0.09 eV, against a gap of 0.42 eV without spin–orbit coupling. A narrow gap or an overlap can change much with the method, and these results with it.", "Within 0.3 eV of their top, the valence bands have maxima at Γ (one valley), at a point near k = (0.32, 0.11, −0.5) (4 valleys, 0.06 eV lower) and at a point near k = (0, 0.21, 0.5) (2 valleys, 0.18 eV lower). Here k is in the reciprocal axes of the conventional cell. Valleys with a barrier of under 15 meV between them count as one. Where two bands cross, the interpolation can make the crossing look like a valley.", "The sums count the calculated bands' states within 1.2 eV of the band edges, with BoltzTraP2's limit on the Fermi function's argument (fd._FD_XMAX) set to 60. For the second set, our script finds the mean squared velocity at each energy in bins of 0.005 meV, on up to eight randomly shifted k-meshes.", "BoltzTraP2 interpolated the bands from 4,238 k-points that symmetry leaves distinct, and misses further points near the edges by about 1 meV. The crystal's lattice planes lie up to 11.9 Å apart, so each k-point near a band edge was put on a line of 16 across the zone, at right angles to those planes. As a check, the sums were repeated with lines of half as many, and with a Fourier series that is smoother from one line to the next, and on a coarser mesh of the interpolated bands, each time with other random shifts. That changes the given tables of Seebeck coefficients and conductivities by 4% or less, with a coefficient's size taken as at least 86 μV/K and at most 500.", "The highest power factor is sought among the dopings of 10¹⁷ to 10²¹ per cm³ that give the coefficient the carriers' own sign, and leave the Fermi level within 0.5 eV of the gap. At 900 K it is still rising at one of those limits.", "The remaining notes are on the crystal's structure and ground state.", "Started from a learned potential's guess instead, DFT relaxes the crystal into another form, with space group P2_1/m and 34.35 Å³ per atom, which is 41 meV per atom lower.", "The crystal lies 95 meV per atom above another structure of this formula, a measured one (COD 9012420) in space group R-3m."]}, "run_times": {"this_property": ["r²SCAN single point, 2 runs (10 atoms): 9 s (36 k-points) and 19 s (120 k-points) on 4 vCPUs (AMD EPYC).", "r²SCAN single point with band energies, 3 runs (10 atoms, 80 k-points): from 9 s (bands at 53 k-points) to 12 s (bands at 128 k-points) on 16 vCPUs (AMD EPYC), summing to 31 s.", "r²SCAN single point with band energies, 2 runs (10 atoms, 80 k-points, bands at 34 k-points): 17 s each on 4 vCPUs (AMD EPYC).", "r²SCAN+SOC single point with band energies, 4 runs (10 atoms, 60 k-points): from 30 s (bands at 39 k-points) to 2.6 min (bands at 269 k-points) on 16 vCPUs, summing to 5.4 min.", "r²SCAN+SOC single point with band energies, 15 runs (10 atoms, 60 k-points): from 76 s (bands at 235 k-points) to 3.9 min (bands at 234 k-points) on 16 vCPUs (Intel Xeon), summing to 34 min.", "BoltzTraP2, band interpolation and Boltzmann transport, 3 runs (10 atoms, 10 bands, 4,238 irreducible k-points): 2.9 to 4.3 min each on 16 vCPUs, summing to 11 min.", "BoltzTraP2, band interpolation and Boltzmann transport (10 atoms, 10 bands, 2,126 irreducible k-points): 75 s on 4 vCPUs (Intel Xeon).", "BoltzTraP2, band interpolation and search for valleys (10 atoms, 10 bands, 727 irreducible k-points): 17 s on 4 vCPUs (Intel Xeon).", "Together these used 14 vCPU-hours."]}}